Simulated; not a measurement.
{"formula": "Ba2NdNbO6", "space_group": "C2/m", "property": "electronic permittivity and Born charges", "method": {"name": "HSE06 perturbation theory, with the ions held, on the structure from r²SCAN", "program": "our DFT code", "known_error": "In our tests of HSE06 on 19 crystals without moments, the electronic permittivity was typically 2% from the measured one, and at worst 35% too low, but no tested crystal had 4f in the core."}, "notes": ["The indices and the reflectance, at normal incidence, hold well below the gap and above the vibrations, and the polarisability is by Clausius and Mossotti's relation. A single permittivity is a mean over directions, and the single index and the reflectance follow from the mean electronic permittivity. The principal indices are listed lowest first, and the birefringence is their spread.", "Tensors have x along a and y in the plane of a and b, and a Born tensor is that of the atom at its site's listed position, with a row for each direction of the field. An element's sites are numbered in the structure's order.", "The structure's stability wasn't tested in HSE06.", "The remaining notes are on the crystal's structure and ground state.", "Nd is calculated as trivalent, with its 4f electrons held in the core, so their moment and levels are left out. Its PAW file is pslibrary's, regenerated with an added f projector that was set by agreement with VASP.", "The gap in r²SCAN is usually too narrow, but the 4f levels that are left out, above all Pr's and Tb's, can really lie inside a wide gap, and make the real one narrower still."], "values": {"electronic_permittivity": 4.24, "refractive_index": 2.06, "principal_refractive_indices": [2.054, 2.055, 2.07], "birefringence": 0.017, "reflectance_below_the_gap": 0.12, "electronic_polarisability_Å3_per_formula_unit": 19.7, "electronic_permittivity_tensor": [[4.24, 0, -0.03], [0, 4.22, 0], [-0.03, 0, 4.27]], "born_charges_e": [{"site": "Ba", "mean": 2.69, "tensor": [[2.66, 0, -0.06], [0, 2.67, 0], [-0.13, 0, 2.74]]}, {"site": "Nd", "mean": 4.82, "tensor": [[4.78, 0, -0.34], [0, 4.72, 0], [0.3, 0, 4.97]]}, {"site": "Nb", "mean": 6.95, "tensor": [[7.04, 0, 0.11], [0, 6.9, 0], [-0.09, 0, 6.9]]}, {"site": "O1", "mean": -2.86, "tensor": [[-3.51, 0, -1.31], [0, -1.82, 0], [-1.36, 0, -3.26]]}, {"site": "O2", "mean": -2.86, "tensor": [[-2.53, 0.94, 0.74], [0.93, -3.33, -1.05], [0.69, -1.02, -2.71]]}]}, "structure": {"cell": {"a": 10.483, "b": 6.064, "c": 6.119, "beta": 125.28}, "sites": [["Ba", "4i", 0.2486, 0, 0.7434], ["Nd", "2a", 0, 0, 0], ["Nb", "2d", 0, 0.5, 0.5], ["O", "4i", 0.271, 0, 0.2061], ["O", "8j", 0.0351, 0.2678, 0.3072]], "relaxed_in": "r²SCAN", "starting_structure": "a measured one from the Crystallography Open Database"}, "ground_state": {"method": "r²SCAN", "program": "our DFT code", "energy_above_hull_meV_per_atom": 0, "magnetic_order_without_4f_moments": "none"}, "notes_on_the_results": {"notes": ["The field's first k-mesh was too coarse, so HSE06's response is from a finer one."]}, "run_times": {"this_property": ["Our DFT code, HSE06 single point (10 atoms, 16 k-points): 18 s on 16 vCPUs (AMD EPYC).", "Our DFT code, HSE06 DFPT permittivity and Born charges with their ground state, 2 runs (10 atoms): 3.4 min (16 k-points) and 15 min (4×4×4 k-mesh, 4×4×4 k-mesh for the field's response in a reduced basis, 288-point k-mesh for the sum of the electric susceptibility, 2×2×2 k-mesh for the exact exchange in that response) on 16 vCPUs (AMD EPYC).", "Together these used 5.0 vCPU-hours."]}}